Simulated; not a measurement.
{"material": "amorphous Ti₅₃Si₃₂Cu₁₅", "nominal_atomic_percent": {"Cu": 15.0, "Si": 32.0, "Ti": 53.0}, "how_its_cells_were_made": "The learned potential PET-MAD-S 1.6 cooled 6 melts of about 100 atoms (starting temperature 2000 to 2300 K) at 22 to 25 K/ps, with its pressure corrected to DFT's, to 45% of their starting temperature, and then to 300 K in a few ps. VASP, in r²SCAN at one k-point, without spin, then relaxed each glass's atoms and volume at 0 K. So fast a quench leaves more disorder than a real glass has, and the composition may really crystallise or unmix.", "cell": "Number 2 of 6. One cell's values scatter about the glass's.", "atoms_in_the_cell": {"Cu": 16, "Si": 32, "Ti": 54}, "structure": {"method": "A learned potential's quench, relaxed in r²SCAN by VASP.", "cubic_cell_side_angstrom": 11.526, "positions_angstrom": {"Cu": [[1.41, 9.47, 4.84], [9.93, 5.05, 5.83], [4.13, 9.64, 8.3], [8.54, 6.94, 6.62], [4.55, 9.1, 1.09], [11.43, 11.49, 11.45], [5.03, 4.84, 8.26], [3.72, 5.24, 5.94], [3.26, 8.49, 3.16], [3.41, 1.12, 8.99], [5.01, 10.52, 6.18], [5.8, 4.8, 4.62], [4.74, 6.76, 1.5], [11.28, 4.44, 0.02], [8.22, 10.67, 10.12], [1.26, 7.48, 6.15]], "Si": [[10.73, 10.29, 4.61], [5.02, 3.11, 3.32], [3.23, 10.77, 3.99], [7.63, 8.01, 4.7], [0.96, 2.22, 6.06], [5.51, 6.93, 3.73], [10.88, 6.74, 7.2], [8.96, 3.25, 2.42], [1.6, 6.97, 3.92], [1.03, 1.46, 8.34], [10.92, 11.13, 2.15], [1.42, 3.4, 3.23], [8.78, 3.89, 9.51], [4.55, 3.67, 1.0], [4.0, 3.42, 9.95], [9.14, 2.42, 6.21], [4.53, 1.13, 6.97], [4.81, 11.36, 2.05], [7.24, 0.03, 3.11], [4.77, 7.25, 8.48], [8.61, 7.27, 10.93], [6.93, 1.15, 10.77], [9.62, 7.24, 2.22], [6.54, 6.14, 11.51], [4.26, 10.38, 10.65], [2.01, 8.98, 7.72], [1.74, 1.49, 11.46], [5.42, 3.24, 6.28], [0.82, 9.19, 0.06], [8.54, 10.7, 7.77], [1.49, 6.04, 10.44], [10.47, 10.73, 9.35]], "Ti": [[11.39, 5.44, 2.67], [1.52, 3.64, 9.59], [10.92, 3.46, 7.76], [6.77, 10.5, 0.66], [5.96, 2.43, 8.68], [8.37, 5.66, 3.87], [7.22, 6.1, 9.05], [5.7, 9.52, 3.77], [2.06, 4.08, 0.69], [6.06, 11.17, 8.85], [3.8, 8.14, 5.84], [11.33, 2.2, 1.68], [4.07, 5.85, 10.68], [2.32, 6.21, 8.07], [1.17, 4.86, 5.58], [0.16, 8.18, 9.35], [6.57, 8.85, 7.22], [10.53, 5.67, 9.4], [10.81, 2.19, 10.27], [8.89, 5.02, 0.59], [7.37, 2.78, 4.36], [1.66, 10.79, 9.62], [8.86, 9.61, 2.94], [2.19, 7.1, 1.24], [6.58, 4.79, 2.16], [1.02, 0.66, 3.97], [3.14, 1.75, 2.28], [8.95, 0.78, 0.91], [10.64, 0.54, 6.71], [0.21, 8.7, 2.51], [8.61, 1.52, 8.78], [9.52, 0.99, 3.86], [2.89, 8.26, 10.24], [6.55, 3.68, 10.86], [6.46, 1.95, 1.64], [9.01, 8.36, 8.74], [4.39, 1.26, 11.35], [7.09, 1.06, 6.58], [2.28, 10.74, 1.33], [3.34, 5.08, 3.08], [2.95, 3.24, 7.47], [9.64, 9.43, 0.35], [2.32, 11.46, 6.56], [6.02, 6.45, 6.34], [11.07, 7.01, 0.21], [11.03, 9.45, 7.06], [3.18, 2.63, 4.97], [10.72, 3.21, 4.42], [8.21, 10.41, 5.31], [5.24, 0.84, 4.44], [10.44, 7.59, 4.72], [7.7, 4.22, 7.08], [6.2, 8.49, 10.34], [7.13, 7.78, 1.83]]}}, "density": {"method": "The volume that VASP's r²SCAN gave after the learned potential's quench.", "known_error": "Against 31 measured amorphous metals it was 3% high on average, and its root-mean-square error in a change was 9%.", "g_per_cm3": 4.88}, "resistivity": {"method": "Calculated by the Kubo–Greenwood formula, in r²SCAN without spin, by our plane-wave PAW DFT code, at 500 eV on a shifted 3×3×3 mesh. The formula's delta function is broadened to a half-width of 0.1 eV at 1/e of its height. The conductivity is averaged over the axes. The structure is VASP's relaxed one, with no thermal motion, so the temperature enters only by the Fermi function. Spin–orbit coupling, localisation beyond the cell, and a real sample's impurities, voids and surfaces are left out.", "known_error": "It narrowly missed our bar on 93 measured amorphous metals with under 40% of Mn, Fe and Co. It was about 10% low on average, and the root-mean-square error of the logarithm was 26% (32% among films), against 53% for one constant. By a split made afterwards, the 71 that are based on transition metals give 21% against 28%, with 83% of clearly different pairs in the right order, where our bar is 85%. All ten that measure over 300 µΩ cm came out at 0.4 to 0.7 of that. Only one of the 93 held nitrogen, and none was a boride or phosphide of an early transition metal.", "cautions": ["Some of these results are doubtful; see the notes after them."], "at_300_k_microohm_cm": 212.0, "at_other_broadenings_microohm_cm": {"0.05 eV": 211.0, "0.2 eV": 204.0, "0.4 eV": 199.0}, "notes_on_the_results": {"cautions": ["In this cell, the program found no broadening at which the conductivity is level at 300 K.", "The ten checked alloys that were calculated at over 200 µΩ cm came out at 0.5 to 1.4 of their measured values, and mostly too low."]}}, "density_of_states": {"method": "Our sums over the same levels, in r²SCAN without spin, by our plane-wave PAW DFT code, each broadened by exp(−x²/s²) with s = 0.15 eV, and counting both spins.", "known_error": "It wasn't checked against measurements. A measured Sommerfeld coefficient is larger than the bare one, by the electrons' coupling to vibrations and spins.", "at_the_fermi_level_per_ev_and_atom": 0.77}, "run_times": ["r²SCAN ground state and Kubo–Greenwood sums in our DFT code (102 atoms): 259 s on 16 vCPUs (AMD EPYC)."]}